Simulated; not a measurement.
{"formula": "ZnV3O(PO4)3", "space_group": "P2_1", "property": "orbital make-up of the electronic states", "method": {"name": "r²SCAN+U (U = 1 eV on V), with Löwdin's projections of the states", "program": "our DFT code", "known_error": "In our tests on eleven compounds of Cr to Ni, VASP's U, which acts on other orbitals than our DFT code's, gave the d states 1 to 9 points more of the valence edge, in one made the lowest empty state another band's, and moved the d states' centre up by up to 0.4 eV and the anion's p down by up to 0.6 in the five where those were compared, while another choice of orbitals often changes a share by 10 to 60% of itself."}, "notes": ["Our DFT code projects the states on free atoms' orbitals, made orthogonal by Löwdin's method, and our own script averages over energy, so counts and shares are approximate.", "A shell's centre is the mean energy of the middle 80% of its filled states, over all its element's atoms, and its marks are the means around their 10% and 90% points. Its count includes its share of the bonds, so a formally empty shell has one too.", "What a shell has below the lowest energy that is counted, as in the 2s bands of N, O and F, is left out, so its count can be short.", "In our tests against measurement (in arXiv:1505.05245 and arXiv:2007.11150), r²SCAN put the d states of Zn and Cd 1.6 to 3.2 eV too high.", "Energies are from the valence-band top, and states are counted down to −12 eV, or −17 for Zn 3d. A shell may have gaps between its marks, so its centre is a mean and needn't be a level. Weight in a distant band can pull a mark far out, and the centre too.", "The U lowers the filled states of the shell that it acts on and raises the empty ones, so these figures depend on its size.", "The shares of the highest filled and the lowest empty state are means over any states that are degenerate with them. Those within 0.3 eV can differ, since a flatter band nearby can outweigh that state.", "The rest of the states lies in shells that aren't named, such as most elements' outer s, or in no orbital, as between the atoms. Most metals' empty p shells aren't projected on, so their neighbours' counts and shares take in part of that weight.", "The remaining notes are on the crystal's structure and ground state.", "In our tests on oxides, the gap in r²SCAN with a U missed measured ones by 0.5 eV on average, and was about as often too wide as too narrow.", "r²SCAN+U can choose the wrong magnetic order, or give one to a crystal that really has none.", "With a U, an order of the d orbitals can distort a crystal far more than it really does."], "caution": "The crystal's structure or ground state is in some doubt; see the notes after the results.", "structure": {"cell": {"a": 7.328, "b": 6.245, "c": 10.702, "beta": 100.54}, "sites": [["Zn", "2a", 0.1127, 0, 0.1366], ["V", "2a", 0.1361, 0.0035, 0.7988], ["V", "2a", 0.2722, 0.5051, 0.4485], ["V", "2a", 0.4994, 0.2559, 0.0004], ["P", "2a", 0.1946, 0.5052, 0.1253], ["P", "2a", 0.2233, 0.5042, 0.7697], ["P", "2a", 0.2756, 0.0045, 0.5202], ["O", "2a", 0.0041, 0.0005, 0.9562], ["O", "2a", 0.0954, 0.6903, 0.7972], ["O", "2a", 0.0972, 0.3173, 0.7982], ["O", "2a", 0.1536, 0.508, 0.2595], ["O", "2a", 0.1576, 0.0048, 0.624], ["O", "2a", 0.2269, 0.2021, 0.4357], ["O", "2a", 0.2266, 0.8081, 0.4349], ["O", "2a", 0.2764, 0.5046, 0.6416], ["O", "2a", 0.2893, 0.7181, 0.1004], ["O", "2a", 0.2931, 0.2944, 0.1027], ["O", "2a", 0.373, 0.0087, 0.9107], ["O", "2a", 0.3976, 0.5054, 0.8772], ["O", "2a", 0.4828, 0.0047, 0.5825]], "relaxed_in": "r²SCAN+U (U = 1 eV on V)", "starting_structure": "a calculated one from the Materials Project"}, "values": {"filled_shells": {"Zn 3d": {"electrons_per_atom": 10.0, "centre_eV": -7.13, "lower_mark_eV": -8.1, "upper_mark_eV": -5.6}, "V 3d": {"electrons_per_atom": 3.1, "centre_eV": -2.49, "lower_mark_eV": -7.0, "upper_mark_eV": -0.2}, "P 3p": {"electrons_per_atom": 1.0, "centre_eV": -7.26, "lower_mark_eV": -8.6, "upper_mark_eV": -4.4}, "O 2p": {"electrons_per_atom": 5.0, "centre_eV": -5.01, "lower_mark_eV": -8.4, "upper_mark_eV": -2.7}}, "shares_within_0.3_eV_of_the_valence_band_top_percent": {"V 3d": 76, "O 2p": 21, "P 3p": 1, "the rest": 3}, "shares_within_0.3_eV_of_the_conduction_band_bottom_percent": {"V 3d": 90, "O 2p": 8, "the rest": 2}, "shares_of_the_highest_filled_state_percent": {"V 3d": 71, "O 2p": 25, "the rest": 4}, "shares_of_the_lowest_empty_state_percent": {"V 3d": 94, "O 2p": 6, "the rest": 1}, "other_spins_edge_below_the_valence_band_top_eV": 1.9, "other_spins_edge_above_the_conduction_band_bottom_eV": 1.22, "top_and_bottom_have_opposite_spins": false}, "ground_state": {"method": "r²SCAN+U", "program": "our DFT code", "energy_above_hull_meV_per_atom": 68, "magnetic_order": "ferromagnetic", "kind_of_order_is_decided_in_this_method": false}, "notes_on_the_results": {"notes": ["The remaining notes are on the crystal's structure and ground state.", "The crystal's relaxation began in space group P2_1/m with 40 atoms in the primitive cell, and didn't keep that symmetry.", "The magnetic order is undecided, since the lowest states are too close to rank with confidence.", "The gap depends on the order: in r²SCAN+U and on the same k-points, another state, with opposed spins and no net moment, has a gap that is 0.05 eV wider.", "The electrons with a U may settle in several states, and this is the lowest that a search found in this cell."]}, "run_times": {"this_property": ["Our DFT code, r²SCAN+U single point with density of states (40 atoms, 60 k-points, 432-point k-mesh for the density of states, spin-polarised): 14 min on 16 vCPUs (AMD EPYC)."]}}